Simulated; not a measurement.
{"material": "PdSn₄ on CdZnTe₂(001)", "family": "metallic compounds on III–V and II–VI semiconductors", "design": {"semiconductor": "CdZnTe2", "face": "(001)", "contact": "PdSn4"}, "name": "PdSn₄ on CdZnTe₂(001)", "semiconductor": "CdZnTe2", "semiconductor_face": "(001)", "contact": "PdSn4", "contact_structure": "relaxed from COD 1536196", "contact_space_group": "Ccce", "spin": "none, so any magnetic order is left out", "terminating_element": null, "segregated_element": null, "method": "Periodic cells of alternating semiconductor and contact, each with two interfaces and its own orientation of the contact, which takes the strain. The learned potential PET-MAD chose each cell's endings and arrangement. Our DFT code then relaxed all but the semiconductor's middle in r²SCAN (PAW, 480 eV). A barrier joins r²SCAN's Fermi level to the bulk's HSE06 band edges through the electrostatic potential in that middle, with spin–orbit coupling in the valence edge. It and the interface energy are means of the cell's two interfaces. The interface energy is against the bulk semiconductor and the strained contact, whose strain energy is the learned potential's, at the chemical potentials given, which are in the middle of any range that is left free, and against the pure element for any added atoms. That with no reservoir has each cell at the potentials that favour it least, of those that the two crystals allow with the difference between the two mixed elements held as given. A relaxation has settled once its forces are under 0.12 eV/Å and the next step promises under 0.03 eV, or once they are under 0.35 eV/Å and two steps have gained under 0.03 eV.", "check_against_measurements": {"summary": "This method failed its comparison with measurements on such contacts. Against 47 published barriers of cleanly laid contacts on III–V crystals, nearly all pure metals and two on an antimony-covered face, it was 0.30 eV off (root mean square), and 0.19 eV too low on average. The difference between two contacts on one crystal was 0.22 eV off, which is worse than the 0.17 eV of predicting none, though the difference between two semiconductors under one metal did beat that. These compounds, the ordered alloys and interface energies are unchecked. So these values are this method's, and aren't known to be a real contact's.", "properties": {}}, "notes": ["every interface is clean and at 0 K; the search lets the outer 3 to 4 Å of each crystal mix, which for a reactive metal can take up most or all of the contact, as that may be only 11 Å thick", "the search is short and can miss the lowest arrangement, and the barriers have no image lowering or band bending", "the k-mesh is shifted to leave out the zone's centre, so states at a band's very edge aren't sampled; a negative barrier means that the Fermi level lies in the band, and its size is rough", "VASP supplied the band edges' small steps from the k-mesh to the true extrema, and the spin–orbit shift", "the two mixed elements' chemical potentials differ as the energies of formation of CdTe and ZnTe do, or as nearly as the contact allows", "CdZnTe₂ is an ordered crystal, which stands for the alloy with equal parts", "a parent compound's calculated gap is 0.2 to 0.4 eV too narrow, so this crystal's is probably narrower than the real alloy's", "the comparison with measurements above has no II–VI crystal; in a separate one, electron barriers on ZnS, ZnTe and CdTe were nearly 0.4 eV too low"], "caution": "Some of these results are doubtful; see the notes after them.", "electron_barrier_eV": 0.73, "hole_barrier_eV": 0.75, "hse06_band_gap_eV": 1.48, "interface_energy_J_per_m2": 0.39, "interface_energy_with_no_reservoir_J_per_m2": 0.83, "values_are": "means over the cells", "cells_without_a_result": 0, "barrier_standard_error_eV": 0.1, "barrier_standard_error_is": "from the 0.14 eV by which such a contact's cells usually scatter", "chemical_potentials_against_the_elements_eV": {"Cd": -0.56, "Zn": -0.56, "Te": -0.56, "Pd": -0.63, "Sn": -0.16}, "cells": [{"contact_face": "(010)", "contact_strains_percent": [-1.8, -2.7], "area_angstrom2": 39.9, "formula": "Cd8Pd7Sn21Te18Zn8", "electron_barrier_eV": 0.72, "hole_barrier_eV": 0.76, "interface_energy_J_per_m2": 0.35, "rough_electron_barriers_at_the_semiconductors_upper_and_lower_faces_from_the_field_in_its_middle_eV": [0.62, 0.81], "k_mesh": [4, 4, 1], "largest_force_eV_per_angstrom": 0.043, "relaxation_settled": true, "thickest_mixed_layer_angstrom": 0.0, "contact_atoms": 28, "contact_atoms_over_3.6_angstrom_from_the_semiconductors": 22, "structure_from_the_learned_potential": {"lattice_angstrom": [[4.468, 4.468, 0.0], [-4.468, 4.468, 0.0], [-1.532, 0.014, 44.28]], "species": ["Sn", "Sn", "Sn", "Sn", "Pd", "Pd", "Te", "Te", "Cd", "Cd", "Te", "Te", "Zn", "Zn", "Te", "Te", "Cd", "Cd", "Te", "Te", "Zn", "Zn", "Te", "Te", "Cd", "Cd", "Te", "Te", "Zn", "Zn", "Te", "Te", "Cd", "Cd", "Te", "Te", "Zn", "Zn", "Te", "Te", "Sn", "Pd", "Sn", "Sn", "Sn", "Sn", "Pd", "Pd", "Sn", "Sn", "Sn", "Sn", "Sn", "Sn", "Sn", "Sn", "Pd", "Pd", "Sn", "Sn", "Sn", "Sn"], "cartesian_positions_angstrom": [[2.227, 3.793, -15.859], [-2.232, 5.131, -15.862], [-0.685, 2.227, -15.789], [0.678, 6.704, -15.792], [-0.003, 4.463, -14.445], [-0.002, 8.933, -14.441], [-2.237, 4.461, -12.75], [2.23, 4.491, -12.753], [-2.23, 6.713, -11.054], [2.238, 6.712, -11.006], [0.013, 2.232, -9.304], [-0.008, 6.7, -9.304], [0.001, -0.002, -7.838], [0.001, 4.465, -7.838], [2.234, 4.468, -6.376], [-2.234, 4.468, -6.376], [2.234, 2.234, -4.653], [2.234, 6.702, -4.653], [0.0, 6.702, -2.929], [0.0, 2.234, -2.929], [0.0, 0.0, -1.464], [0.0, 4.468, -1.464], [2.234, 4.468, 0.0], [-2.234, 4.468, 0.0], [2.234, 2.234, 1.724], [2.234, 6.702, 1.724], [0.0, 6.702, 3.447], [0.0, 2.234, 3.447], [0.0, 0.0, 4.912], [0.0, 4.468, 4.912], [2.234, 4.468, 6.376], [-2.234, 4.468, 6.376], [2.182, 2.234, 8.094], [2.308, 6.701, 8.076], [0.021, 6.695, 9.735], [-0.006, 2.228, 9.902], [-0.013, 4.563, 11.269], [-0.006, 8.825, 11.273], [2.212, 4.288, 12.777], [-2.253, 4.635, 12.784], [-1.163, 2.226, 13.972], [1.433, 2.234, 14.552], [-1.032, 6.7, 16.396], [-3.804, 4.963, 16.517], [0.658, 3.976, 16.513], [2.086, 6.704, 16.569], [2.899, 4.527, 18.111], [-1.568, 4.415, 18.125], [-2.229, 6.701, 19.48], [0.665, 5.158, 19.652], [-0.829, 2.237, 19.626], [-3.816, 3.773, 19.652], [-1.549, 6.064, 22.463], [1.374, 4.486, 22.492], [-1.526, 2.917, 22.51], [-4.451, 4.474, 22.495], [0.698, 6.707, 24.021], [0.699, 2.24, 24.04], [0.039, 4.479, 25.547], [-1.515, 7.361, 25.622], [-3.114, 4.469, 25.55], [-1.557, 1.583, 25.629]]}, "structure_relaxed_in_r2scan": {"lattice_angstrom": [[4.468, 4.468, 0.0], [-4.468, 4.468, 0.0], [-1.533, 0.023, 44.084]], "species": ["Sn", "Sn", "Sn", "Sn", "Pd", "Pd", "Te", "Te", "Cd", "Cd", "Te", "Te", "Zn", "Zn", "Te", "Te", "Cd", "Cd", "Te", "Te", "Zn", "Zn", "Te", "Te", "Cd", "Cd", "Te", "Te", "Zn", "Zn", "Te", "Te", "Cd", "Cd", "Te", "Te", "Zn", "Zn", "Te", "Te", "Sn", "Pd", "Sn", "Sn", "Sn", "Sn", "Pd", "Pd", "Sn", "Sn", "Sn", "Sn", "Sn", "Sn", "Sn", "Sn", "Pd", "Pd", "Sn", "Sn", "Sn", "Sn"], "cartesian_positions_angstrom": [[2.234, 3.805, -15.894], [-2.23, 5.131, -15.892], [-0.606, 2.229, -15.76], [0.598, 6.703, -15.761], [0.001, 4.466, -14.427], [0.001, 8.933, -14.411], [-2.232, 4.483, -12.768], [2.23, 4.458, -12.767], [-2.235, 6.704, -11.033], [2.236, 6.703, -11.047], [-0.004, 2.235, -9.301], [0.005, 6.702, -9.303], [0.0, -0.0, -7.843], [0.0, 4.469, -7.843], [2.234, 4.468, -6.376], [-2.234, 4.468, -6.376], [2.234, 2.234, -4.653], [2.234, 6.702, -4.653], [0.0, 6.702, -2.929], [0.0, 2.234, -2.929], [0.0, 0.0, -1.464], [0.0, 4.468, -1.464], [2.234, 4.468, 0.0], [-2.234, 4.468, 0.0], [2.234, 2.234, 1.724], [2.234, 6.702, 1.724], [0.0, 6.702, 3.447], [0.0, 2.234, 3.447], [0.0, 0.0, 4.912], [0.0, 4.468, 4.912], [2.234, 4.468, 6.376], [-2.234, 4.468, 6.376], [2.199, 2.234, 8.126], [2.312, 6.702, 8.101], [0.039, 6.694, 9.78], [0.007, 2.222, 9.932], [0.0, 4.552, 11.325], [0.004, 8.827, 11.333], [2.227, 4.283, 12.835], [-2.234, 4.634, 12.832], [-1.135, 2.226, 13.967], [1.454, 2.23, 14.624], [-1.019, 6.702, 16.473], [-3.798, 4.974, 16.573], [0.643, 4.012, 16.527], [2.05, 6.719, 16.543], [2.891, 4.55, 18.099], [-1.583, 4.404, 18.144], [-2.293, 6.707, 19.448], [0.678, 5.154, 19.646], [-0.86, 2.235, 19.593], [-3.831, 3.775, 19.666], [-1.578, 5.985, 22.366], [1.433, 4.483, 22.437], [-1.537, 2.971, 22.438], [-4.551, 4.49, 22.446], [0.667, 6.719, 23.88], [0.701, 2.247, 23.902], [-0.03, 4.498, 25.36], [-1.514, 7.405, 25.477], [-3.077, 4.471, 25.366], [-1.588, 1.577, 25.484]]}}, {"contact_face": "(110)", "contact_strains_percent": [-1.8, -4.7], "area_angstrom2": 39.9, "formula": "Cd8Pd6Sn17Te18Zn8", "electron_barrier_eV": 0.74, "hole_barrier_eV": 0.74, "interface_energy_J_per_m2": 0.44, "rough_electron_barriers_at_the_semiconductors_upper_and_lower_faces_from_the_field_in_its_middle_eV": [0.65, 0.83], "k_mesh": [4, 4, 1], "largest_force_eV_per_angstrom": 0.045, "relaxation_settled": true, "thickest_mixed_layer_angstrom": 0.0, "contact_atoms": 23, "contact_atoms_over_3.6_angstrom_from_the_semiconductors": 18, "structure_from_the_learned_potential": {"lattice_angstrom": [[4.468, 4.468, 0.0], [-4.468, 4.468, 0.0], [0.247, -2.414, 41.309]], "species": ["Sn", "Pd", "Pd", "Sn", "Sn", "Sn", "Sn", "Pd", "Te", "Te", "Cd", "Cd", "Te", "Te", "Zn", "Zn", "Te", "Te", "Cd", "Cd", "Te", "Te", "Zn", "Zn", "Te", "Te", "Cd", "Cd", "Te", "Te", "Zn", "Zn", "Te", "Te", "Cd", "Cd", "Te", "Te", "Zn", "Zn", "Te", "Te", "Sn", "Pd", "Sn", "Sn", "Sn", "Pd", "Sn", "Sn", "Sn", "Sn", "Pd", "Sn", "Sn", "Sn", "Sn"], "cartesian_positions_angstrom": [[0.509, 3.652, -18.315], [-3.831, 5.434, -18.35], [2.284, 5.658, -17.611], [2.696, 3.407, -16.144], [-2.706, 3.631, -16.374], [-0.112, 1.858, -15.722], [-0.021, 5.353, -14.591], [0.048, 8.329, -14.33], [2.279, 4.458, -12.776], [-2.259, 4.461, -12.75], [2.152, 2.23, -11.038], [-2.149, 2.218, -11.032], [-0.001, 6.704, -9.366], [0.002, 2.235, -9.242], [0.002, -0.035, -7.84], [0.0, 4.507, -7.84], [2.234, 4.468, -6.376], [-2.234, 4.468, -6.376], [2.234, 2.234, -4.653], [2.234, 6.702, -4.653], [0.0, 6.702, -2.929], [0.0, 2.234, -2.929], [0.0, 0.0, -1.464], [0.0, 4.468, -1.464], [2.234, 4.468, 0.0], [-2.234, 4.468, 0.0], [2.234, 2.234, 1.724], [2.234, 6.702, 1.724], [0.0, 6.702, 3.447], [0.0, 2.234, 3.447], [0.0, 0.0, 4.912], [0.0, 4.468, 4.912], [2.234, 4.468, 6.376], [-2.234, 4.468, 6.376], [2.195, 2.243, 8.097], [2.293, 6.693, 8.088], [0.013, 6.687, 9.761], [0.0, 2.238, 9.894], [-4.352, 4.385, 11.259], [-0.113, 4.545, 11.306], [2.253, 4.358, 12.603], [-2.267, 4.56, 12.922], [-1.192, 2.087, 14.424], [1.583, 2.4, 14.412], [0.79, 4.73, 15.56], [-0.795, 7.582, 15.99], [1.06, 1.231, 16.75], [2.838, 5.518, 17.234], [-1.359, 3.765, 17.513], [0.473, 6.283, 18.431], [1.922, 3.391, 18.816], [-0.69, 1.545, 19.816], [-0.412, 4.261, 20.139], [-3.09, 4.018, 20.402], [-1.166, 6.676, 21.297], [1.666, 5.111, 21.823], [-0.911, 3.544, 22.926]]}, "structure_relaxed_in_r2scan": {"lattice_angstrom": [[4.468, 4.468, 0.0], [-4.468, 4.468, 0.0], [0.281, -2.568, 41.234]], "species": ["Sn", "Pd", "Pd", "Sn", "Sn", "Sn", "Sn", "Pd", "Te", "Te", "Cd", "Cd", "Te", "Te", "Zn", "Zn", "Te", "Te", "Cd", "Cd", "Te", "Te", "Zn", "Zn", "Te", "Te", "Cd", "Cd", "Te", "Te", "Zn", "Zn", "Te", "Te", "Cd", "Cd", "Te", "Te", "Zn", "Zn", "Te", "Te", "Sn", "Pd", "Sn", "Sn", "Sn", "Pd", "Sn", "Sn", "Sn", "Sn", "Pd", "Sn", "Sn", "Sn", "Sn"], "cartesian_positions_angstrom": [[0.502, 3.686, -17.98], [-3.919, 5.47, -18.242], [2.18, 5.813, -17.654], [3.185, 3.593, -16.547], [-2.602, 3.789, -16.298], [-0.3, 1.906, -15.629], [0.006, 5.41, -14.527], [0.045, 8.32, -14.31], [2.27, 4.316, -12.784], [-2.267, 4.39, -12.754], [2.132, 2.133, -10.989], [-2.148, 2.088, -11.07], [0.01, 6.679, -9.368], [-0.03, 2.218, -9.23], [0.001, -0.058, -7.846], [-0.001, 4.503, -7.84], [2.234, 4.468, -6.376], [-2.234, 4.468, -6.376], [2.234, 2.234, -4.653], [2.234, 6.702, -4.653], [0.0, 6.702, -2.929], [0.0, 2.234, -2.929], [0.0, 0.0, -1.464], [0.0, 4.468, -1.464], [2.234, 4.468, 0.0], [-2.234, 4.468, 0.0], [2.234, 2.234, 1.724], [2.234, 6.702, 1.724], [0.0, 6.702, 3.447], [0.0, 2.234, 3.447], [0.0, 0.0, 4.912], [0.0, 4.468, 4.912], [2.234, 4.468, 6.376], [-2.234, 4.468, 6.376], [2.214, 2.245, 8.113], [2.305, 6.69, 8.101], [0.034, 6.683, 9.786], [0.02, 2.237, 9.898], [-4.322, 4.39, 11.286], [-0.106, 4.533, 11.336], [2.285, 4.37, 12.624], [-2.229, 4.548, 12.97], [-1.153, 2.092, 14.427], [1.599, 2.418, 14.396], [0.756, 4.823, 15.482], [-0.818, 7.562, 16.006], [1.031, 1.228, 16.737], [2.82, 5.538, 17.18], [-1.356, 3.796, 17.494], [0.511, 6.335, 18.432], [1.84, 3.404, 18.752], [-0.778, 1.599, 19.801], [-0.433, 4.312, 20.064], [-3.145, 4.137, 20.455], [-1.201, 6.754, 21.18], [1.608, 5.074, 21.752], [-0.956, 3.363, 22.71]]}}], "notes_on_the_results": {"notes": ["in cells 1 and 2 the two interfaces together are rich in the semiconductor's anions, as the search could choose among a face's endings and add atoms; a real contact with fewer to draw on could have another barrier", "the search could add or remove atoms at the chemical potentials given, as if from a reservoir, and the interface energy includes what that gained; had the two crystals been their only source, with pure elements left over or the alloy's proportions shifted, the same cells would give 0.83 J/m², or less if those elements reacted in turn", "along (001) this ordered alloy is a stack of pure planes, and the search tried only three of each face's four endings, so which parent compound's layer meets the contact, and a surplus of up to a plane, may come from that limit or from only a slight preference"]}, "run_times": ["structure search with the learned potential PET-MAD, 2 runs (57 to 62 atoms): 290 to 305 s each on 16 vCPUs (Intel Xeon).", "r²SCAN relaxation in our DFT code, 2 runs (57 to 62 atoms): 101 to 134 s each on 16 vCPUs (AMD EPYC, Intel Xeon).", "r²SCAN single point in our DFT code (62 atoms): 182 s on 16 vCPUs (AMD EPYC).", "r²SCAN single point in our DFT code (57 atoms): 84 s on 16 vCPUs (AMD EPYC)."]}